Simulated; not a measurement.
{"formula": "CrSnS2", "space_group": "R-3m", "property": "magnetic ground state among collinear orders", "method": {"name": "r²SCAN", "program": "dft", "known_error": "On metals of V to Ni other than oxides and halides in our tests, it told rightly whether a magnet has a net moment or is an antiferromagnet in 82 of 96, made strong magnets' net moments 14% too large on average, and gave moments to 13 of 22 that have no magnetic order. Its competing phases and elements may have used any of our builds. Put on one zero, their energies agreed within 0.13 meV per atom in nine of ten, but about one magnetic run in fifty ended in another state."}, "notes": ["The moments are spins alone, and a site's is that within a sphere whose radius is about 0.4 of its atom's shortest bond.", "The values with spin–orbit coupling rest on a further run, with no atom moved and the spins started along c. All the others leave it out.", "Plain r²SCAN's moments in the antiferromagnetic metals that we tested were about right where the measured ones are large, but 1 to 2 μB too high where those are about 2 μB or less. Plain r²SCAN also gives moments, small or large, to many metals that have no magnetic order.", "Without a U, r²SCAN can turn an insulating sulfide or selenide with moments into a metal, as r²SCAN did GaV₄S₈ in our tests, though most such metals had no gap in HSE06 either."], "caution": "Some of these results are doubtful; see the notes after them.", "structure": {"cell": {"a": 3.453, "c": 24.273}, "sites": [["Cr", "3a", 0, 0, 0], ["Sn", "3b", 0, 0, 0.5], ["S", "6c", 0, 0, 0.3871]], "relaxed_in": "r²SCAN", "starting_structure": "a calculated one from the Alexandria database"}, "values": {"magnetic_order": "antiferromagnetic", "kind_of_order_is_decided_in_this_method": true, "net_moment_μB_per_formula_unit": 0.0, "site_moments_μB": {"Cr": [2.66, -2.66], "S": [0.06, -0.06, 0.01, -0.01]}, "with_spin_orbit": {"sizes_of_spin_moments_μB": {"Cr": 2.66}}, "without_it_on_the_same_k_points": {"sizes_of_spin_moments_μB": {"Cr": 2.66}}, "list_of_orders": [{"order": "the ground state's order (spins opposed in 1/3 of the Cr–Cr pairs at 3.47 Å and 1/6 at 8.32 Å)", "energy_meV_per_magnetic_atom": -1.4}, {"order": "parallel spins", "energy_meV_per_magnetic_atom": 0}, {"order": "spins opposed in none of the Cr–Cr pairs at 3.47 Å and all at 8.32 Å", "energy_meV_per_magnetic_atom": 1.1}, {"order": "spins opposed in 2/3 of the Cr–Cr pairs at 3.47 Å and 1/3 at 8.32 Å", "energy_meV_per_magnetic_atom": 3.3}]}, "ground_state": {"method": "r²SCAN", "program": "dft", "energy_above_hull_meV_per_atom": 38}, "notes_on_the_results": {"notes": ["By their coarse meshes of k-points, the list's energies can be several meV off.", "Spins are opposed in 1/3 of the Cr–Cr pairs at 3.45 Å. The spins form (101) layers 3.0 Å apart, two up and two down.", "This is the lowest state found from eight collinear starts. The list's distances and energies, per Cr, are from rougher runs with fewer k-points, on the structure relaxed from parallel spins. With the two compared states relaxed and with the full k-points, this state lies 9.4 meV per Cr below parallel spins. The list leaves out further states, from +9.9 up.", "In its magnetic order, a distortion strains the crystal by up to 0.5% and shifts atoms by up to 0.03 Å, which is averaged out in the structure that is given."]}}